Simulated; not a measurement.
{"fragment": "Ti(CH3)2", "formula": "TiC2H6", "face": "TiN(100)", "about": "Part of a network of reactions for the thermal atomic layer deposition of TiN on itself. The slab was cut from the crystal at rev-vdW-DF2's lattice (a = 4.230 Å), and is 6.4 Å thick, with its lowest 50% of atoms held and N and Ti outermost. In rev-vdW-DF2 it had the lowest surface energy of 6 endings with the film's own formula, of 6 low-index faces that aren't polar, each in its smallest cell. In rev-vdW-DF2's tests of this slab with Cl, CO and an adatom, a finer k-mesh than the energies' moved an energy of adsorption by up to 0.03 eV (1.4%), a wider cell (where the site was the same) by 0.010 eV (0.5%), and more held layers by 0.12 eV (6.2%), where the percentages are of those energies' mean size. Its low work function can bring the program's warning of density in the vacuum, but 7.5 Å more vacuum moved the energies of NH₃, NH₂ and Br by under 0.001 eV (0.1% of their binding). Vibrations are taken on a rigid slab, so by the reduced mass the stretch of a bond to one of its N, other than H's, can be a quarter or more too low.", "method": "Plane-wave PAW DFT. rev-vdW-DF2 made the structures and vibrations, from starts that learned potentials proposed, and r²SCAN+rVV10, optB88-vdW and RPBE are single points on those structures. optB88-vdW is close kin to rev-vdW-DF2, so their agreement shows little, and RPBE has no dispersion, so it binds large fragments too weakly. A star marks what is adsorbed. Each fragment is alone in its cell on a clean face, where a film that grows is crowded and rough. Energies are electronic, with no zero-point energy unless they say so. The slab is Ti48N48, with its lowest 48 atoms held, in a cell of 1.07 nm² by 22.5 Å, with a dipole correction. Its k-mesh is 2×2 shifted for structures and 3×3 for energies, which are extrapolated from a Gaussian smearing of 0.2 eV. Each energy had a search for lower electronic states. rev-vdW-DF2's also tested for a magnet, and the other methods have spin only where it found one. Free molecules and solids were relaxed in rev-vdW-DF2 too, in cells and meshes of their own, and each method has one cutoff for them and the slab. Atoms count as bonded within 1.22 times the sum of their covalent radii plus 0.1 Å, and hollows of different stacking aren't told apart. Wavenumbers are with the slab held still, so by the reduced mass the stretch of a bond to one of its atoms is too low, by up to about half where that atom is much the lighter.", "search": "The learned potential PET-MAD relaxed 112 starts, which were made by docking it at random sites. It then tried 64 changes to the lowest. Another learned potential relaxed 144 more starts. DFT relaxed 2 of the proposed structures.", "known_errors": ["Against 9 binding energies of H, O and small molecules on Ru, Rh and Ir, derived from measurements, the mean absolute error was 0.33 eV (29% of the mean size) in rev-vdW-DF2, 0.49 (43%) in r²SCAN+rVV10, 0.33 (29%) in optB88-vdW and 0.29 (25%) in RPBE. In rev-vdW-DF2, all of them were too strong. RPBE's error is mostly that of NH₃ and two alkanes, which it binds too weakly or not at all. In rev-vdW-DF2, 7 differences between them of over 0.2 eV (0.61 on average) were 25% off, and 100% had the right sign. So rev-vdW-DF2 missed our pass mark (0.2 eV and 25%, with differences under 50% off and 85% right in sign). Trends between faces are barely tested. No measured case had a halogen, a precursor or a large ligand, or was on Mo or a compound.", "In all 26 whole reactions that were checked against tabulated enthalpies (of metal halides, carbonyls and RuO₄), all four methods put the way from the gaseous precursor to the film too far uphill, by a mean 1.6 to 1.9 eV a molecule (47% to 57% of the mean size). Their spread doesn't show this error, and how it's shared among the steps is unknown.", "A random 75 early fragments were searched again, about three times as hard and from another seed. In rev-vdW-DF2 that found a state over 0.1 eV lower (3% of a mean formation energy) in 6 of them, by at most 0.8 eV. The larger ones among them had had about 50 to 65 starts on PET-MAD, where later ones have 112."], "formation_energy_eV": {"reaction": "Ti(solid) + 2 CH4(g) → Ti(CH3)2* + H2(g)", "rev-vdW-DF2": 1.04, "r²SCAN+rVV10": 0.87, "optB88-vdW": 0.9, "RPBE": 2.12, "range": "1.25 eV, 101% of their mean size (0.17 eV without RPBE)", "signs": "agree"}, "in_rev-vdW-DF2": {"bonded": "Ti to 1 N and 4 Ti; C to 1 Ti (×2)", "bonds_to_the_slab_Å": {"Ti1–N(s)": [1.88], "Ti1–Ti(s)": [2.89, 2.89, 2.93, 2.94], "C2–Ti(s)": [2.42], "C6–Ti(s)": [2.42]}, "own_bonds_Å": {"Ti1–C2": 2.1, "C2–H3": 1.13, "C2–H4": 1.09, "C2–H5": 1.13, "Ti1–C6": 2.1, "C6–H7": 1.09, "C6–H8": 1.13, "C6–H9": 1.13}, "bader_charge_e": -0.07, "bader_charges_e": {"Ti1": 1.17, "C2": -0.56, "H3": -0.05, "H4": 0.04, "H5": -0.05, "C6": -0.56, "H7": 0.04, "H8": -0.05, "H9": -0.05}, "work_function_eV": {"clean": 3.17, "with_it": 3.14}, "d_band_centre_of_the_bonded_atoms_when_clean_eV": 0.79, "largest_move_of_a_slab_atom_Å": 0.14, "wavenumbers_cm-1": "96 122 147 156 255 263 280 314 324 383 390 494 501 518 533 1056 1063 1378 1380 1405 1411 2672 2681 2744 2751 3057 3058", "poses_and_their_eV_above_it_on_the_structures_mesh": [["Ti to 1 N and 4 Ti; C to 1 Ti (×2)", 0.0], ["Ti to 1 N and 4 Ti; C to 1 Ti (×2)", 0.39]], "structure_Å": "Ti1 0.00 0.00 1.85; C2 2.00 0.40 2.39; H3 1.80 -0.58 2.92; H4 3.06 0.61 2.52; H5 1.44 1.22 2.93; C6 -2.00 -0.40 2.39; H7 -3.06 -0.60 2.52; H8 -1.80 0.58 2.92; H9 -1.45 -1.22 2.92; Ti(s) 2.15 0.43 -0.03; Ti(s) -2.15 -0.43 -0.03; Ti(s) 0.43 -2.16 -0.09; Ti(s) -0.43 2.16 -0.09; N(s) 0.00 0.00 -0.03"}, "run_times": ["a search for a fragment's poses with the learned potential PET-MAD (105 atoms): 578 s on 16 vCPUs (Intel Xeon).", "relaxations with a learned potential, and not DFT (105 atoms): 26 s on one shared H100.", "rev-vdW-DF2 relaxation of a slab, 3 runs (96 to 105 atoms): 72 to 207 s each on 16 vCPUs (AMD EPYC, Intel Xeon).", "rev-vdW-DF2 single point on a slab, with a search for lower electronic states, 3 runs (96 to 105 atoms): 50 to 317 s each on 16 vCPUs (AMD EPYC, Intel Xeon).", "r²SCAN+rVV10 single point on a slab, with a search for lower electronic states, 2 runs (96 to 105 atoms): 131 to 235 s each on 16 vCPUs (AMD EPYC, Intel Xeon).", "optB88-vdW single point on a slab, with a search for lower electronic states, 2 runs (96 to 105 atoms): 61 to 105 s each on 16 vCPUs (Intel Xeon).", "RPBE single point on a slab, with a search for lower electronic states, 2 runs (96 to 105 atoms): 47 to 139 s each on 16 vCPUs (Intel Xeon).", "rev-vdW-DF2 force constants of an adsorbate by finite differences in the DFT code, 2 runs (105 atoms): 666 to 1,962 s each on 16 vCPUs (Intel Xeon)."]}